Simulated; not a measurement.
{"molecule": "SiH(OEt)", "what": "The cross section and rate for the ionisation of ethoxohydridosilicon by electrons, with its polarisability, in the gas", "formula": "C2H6OSi", "ligands": {"OEt": "ethoxo"}, "about": "Each species is calculated as one molecule in vacuum, in its lowest form found. Molecules are chosen to fill series, and some have never been made.", "series": ["The ions of MH(OEt), in the gas", "The ions of Si(OEt)X, in the gas", "The ions of SiHX, in the gas", "The ions of SiHₙ(OEt), in the gas", "The ions of SiH₂₋ₙ(OEt)ₙ, in the gas", "The ions of SiH(OEt)ₙ, in the gas"], "method": {"structure": "The lowest form found of the neutral, a singlet, from starts that the learned potential OrbMol-v2 proposed. It was relaxed in ωB97X-D3(BJ), in PySCF.", "cross_section": "The binary-encounter-Bethe (BEB) model of Kim and Rudd (Phys. Rev. A 50, 3954), a formula with no fitted constant, on the binding and kinetic energies of Hartree–Fock orbitals from PySCF 2.15.1. Those are in def2-TZVP. The level with the largest share (96%) of the orbital that ωB97X-D3(BJ)'s ion lacks is moved to ωB97M-V's vertical ionisation energy, as is any that lies above that, and the others keep Hartree–Fock's energies, which are often too deep. The rates depend strongly on those levels, so they're rougher than the peak. It's the total over all the ions that a collision gives, but leaves out excitation followed by autoionisation. Orbitals of like energies are listed together. Atoms beyond Ne have that basis uncontracted, and SBKJC core potentials, after Huo and Kim (Chem. Phys. Lett. 319, 576). Ionisation from those cores is left out.", "on_G₀W₀'s_levels": "The same sum, on ωB97X-D3(BJ)'s orbitals in that basis, with their binding energies from PySCF's G₀W₀ (density-fitted, by analytic continuation), and with no level moved. Each estimates a band of the photoelectron spectrum, without spin–orbit coupling, though beyond about 20 eV a real band often breaks up into satellites. Levels that DFT puts deeper than 40 eV only keep DFT's energies, and are marked so. A level's make-up is Löwdin's, in the free atoms' orbitals.", "dipole_and_polarisability": "ωB97M-V without its VV10 term, in PySCF, with all electrons in x2c-TZVPPall and diffuse functions. The polarisability is the electronic part alone, from the dipole in small static fields."}, "checks_against_measurements": ["On 13 measured peak cross sections of main-group molecules (etchants, CO2 and halides of Si, Ga, Ge and Sn), BEB on Hartree–Fock's levels is off by a mean of 1.54 Å² (20.6%), and it misses the limits that were set beforehand (20% in values, 50% in their differences, and 85% of those with the right sign). Its mean signed error is -9.8%, and its largest is 3.71 Å². Its differences between related molecules are 38% off, and 10 of the 11 that are clearly not zero have the right sign. On those 13, BEB on G₀W₀'s levels is off by 22.7%, and misses the limits too. On 7 more (alcohols, oxides of nitrogen and C2H2), which are too few to judge, the two are off by 12.5% and 20.6%, or 16.1% and 19.5% with a rough value for SiMe4.", "The rates, and the cross sections away from the peak, aren't checked.", "On 240 measured photoelectron bands up to 20 eV, of 50 small closed-shell molecules with no metal (matched in order), G₀W₀ is off by a mean of 0.24 eV (1.6%) and at most 1.0 eV, which passes the limit of 3% that was set beforehand. On 58 measured first bands of closed shells, many with heavy atoms, G₀W₀ is off by a mean of 0.15 eV (1.3%) and at most 0.5 eV, which passes the limit of 3% that was set beforehand. Radicals' aren't checked.", "On 16 measured polarisabilities (of hydrides, halides, three metallocenes and OsO4), ωB97M-V is off by a mean of 0.31 Å³ (3.6%), which passes the limit of 6% that was set beforehand, as do its trends. It had no case like this one, so this counts as unchecked."], "vertical_ionisation_energy_eV": {"ωB97M-V": 8.88, "PBE0-D3(BJ)": 8.73, "r²SCAN-D4": 8.61, "B2GP-PLYP-D3(BJ)": 8.76, "CCSD(T)": 8.92}, "Hartree–Fock_orbitals_[binding_eV,kinetic_eV,electrons]": [[8.9, 15.0, 2, "moved to the ionisation energy"], [12.7, 45.9, 4], [14.2, 27.2, 2], [14.7, 32.0, 2], [15.8, 26.7, 2], [16.2, 40.8, 2], [17.8, 34.1, 2], [19.5, 34.6, 2], [23.3, 38.8, 2], [27.8, 39.2, 2], [37.0, 68.9, 2], [306.2, 435.9, 4], [559.6, 794.4, 2]], "BEB_cross_section_Å²": {"10 eV": 0.298, "12 eV": 0.818, "15 eV": 1.79, "20 eV": 3.99, "30 eV": 7.27, "50 eV": 9.88, "70 eV": 10.4, "100 eV": 10.0, "200 eV": 7.92, "500 eV": 4.63, "1000 eV": 2.8}, "its_peak": {"eV": 72, "Å²": 10.4}, "BEB_rate_coefficient_for_Maxwellian_electrons_m³_per_s": {"kT = 2 eV": {"value": 4.1e-16, "with_the_methods'_highest_and_lowest_ionisation_energies": [4e-16, 4.8e-16]}, "kT = 3 eV": {"value": 2.7e-15, "with_the_methods'_highest_and_lowest_ionisation_energies": [2.7e-15, 3e-15]}, "kT = 5 eV": {"value": 1.5e-14, "with_the_methods'_highest_and_lowest_ionisation_energies": [1.5e-14, 1.7e-14]}, "kT = 10 eV": {"value": 7.5e-14, "with_the_methods'_highest_and_lowest_ionisation_energies": [7.5e-14, 7.8e-14]}}, "on_G₀W₀'s_levels": {"G₀W₀_levels_[binding_eV,kinetic_eV,electrons,make-up]": [[9.0, 16.5, 2, "49% Si 3p, 26% Si 3s"], [11.7, 49.1, 4, "54% O 2p"], [13.5, 29.4, 2, "37% H 1s, 35% C 2p"], [13.9, 32.4, 2, "48% C 2p, 36% H 1s"], [14.9, 28.2, 2, "29% C 2p, 29% H 1s"], [15.0, 36.8, 2, "52% C 2p, 25% O 2p"], [16.5, 32.7, 2, "50% C 2p, 22% O 2p"], [17.9, 33.4, 2, "31% O 2p, 27% C 2p"], [21.0, 40.0, 2, "31% C 2s, 28% H 1s"], [24.6, 40.6, 2, "51% C 2s, 25% H 1s"], [31.4, 68.9, 2, "65% O 2s"], [280.3, 435.5, 4, "99% C 1s", "DFT's"], [523.3, 793.8, 2, "100% O 1s", "DFT's"]], "BEB_cross_section_Å²": {"10 eV": 0.237, "12 eV": 0.768, "15 eV": 1.96, "20 eV": 4.53, "30 eV": 8.12, "50 eV": 10.9, "70 eV": 11.4, "100 eV": 11.0, "200 eV": 8.61, "500 eV": 5.01, "1000 eV": 3.02}, "its_peak": {"eV": 70, "Å²": 11.4}, "BEB_rate_coefficient_for_Maxwellian_electrons_m³_per_s": {"kT = 2 eV": 4e-16, "kT = 3 eV": 2.9e-15, "kT = 5 eV": 1.7e-14, "kT = 10 eV": 8.3e-14}, "agreement": "Its first level, at 9.03 eV, is 2% above ωB97M-V's vertical ionisation energy. Its peak is 10% above that on Hartree–Fock's levels, and its rate at kT = 3 eV is 6% above theirs."}, "in_ωB97M-V": {"dipole_moment_D": 1.66, "mean_polarisability_Å³": 9.27}, "atoms_in_ωB97X-D3(BJ)_Å": "Si 0.000 0.000 0.000; H 1.257 0.734 0.519; C 0.598 2.504 -2.637; C 1.176 1.164 -2.226; O 0.178 0.372 -1.587; H 1.348 3.090 -3.175; H 0.283 3.072 -1.757; H -0.268 2.364 -3.287; H 1.520 0.607 -3.101; H 2.022 1.298 -1.542", "run_times": ["ωB97X-D3(BJ) relaxations of a neutral species, with its vibrations, and its single points in four functionals and with spin–orbit coupling, and its ions at that structure, its Hartree–Fock orbitals and its dipole in small fields, in PySCF (10 atoms): 508 s on 4 vCPUs (AMD EPYC).", "a repeat of a neutral's Hartree–Fock orbitals, in PySCF (10 atoms): 12 s on 16 vCPUs (AMD EPYC).", "ωB97X-D3(BJ) single points of a neutral and its cation, with the neutral's Hartree–Fock orbitals and G0W0 levels, in PySCF (10 atoms): 46 s on 4 vCPUs (AMD EPYC)."]}